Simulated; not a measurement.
{"formula": "Cs3Al2Sb3", "space_group": "P2_1/m", "property": "point defect", "of": {"defect": "Al vacancy"}, "method": {"name": "HSE06 supercell at one k-point, with the atoms held where r²SCAN+rVV10 left them after a search in PBEsol, and corrected for its size", "program": "VASP 6.6.1, with our DFT code for the band gap and the permittivities, and pydefect 0.10.1 for the correction"}, "notes": ["Charges from +1 to −3 were calculated, in a supercell of 48 atoms whose images lie 10.7 Å apart. There, at one mean-value k-point, away from Γ, VASP relaxed 37 defect structures with PBEsol, and then, with r²SCAN+rVV10, the best at each charge that the defect held. A relaxation stops, often at its first step in the second functional, once it is predicted to gain under 4 meV more in the first or 8 meV in the second, and that gain is counted. One that runs out of steps may have up to 50 meV left. The size correction (after Kumagai and Oba) uses a static permittivity of 9.7 to 15.3 by axis.", "At a charge of −1 or above, the vacancy's holes can bond the anions around it in many ways. So further starting structures brought those anions together, or moved one towards the empty site. The most promising new structures, if any, were also relaxed in r²SCAN+rVV10, and count where it finds them clearly lower. A still lower one isn't ruled out.", "Only the nearest neighbours are listed, so longer bonds may be left out.", "The remaining notes are on the crystal's structure and ground state.", "Without spin–orbit coupling, a narrow gap in r²SCAN+rVV10 of a compound of Sb, Te, Hg or Tl can be too wide as well as too narrow."], "structure": {"cell": {"a": 8.562, "b": 6.374, "c": 11.609, "beta": 109.52}, "sites": [["Cs", "2e", 0.0352, 0.25, 0.1455], ["Cs", "2e", 0.3499, 0.25, 0.9416], ["Cs", "2e", 0.9632, 0.25, 0.5973], ["Al", "4f", 0.4886, 0.4992, 0.3476], ["Sb", "2e", 0.3171, 0.25, 0.4629], ["Sb", "2e", 0.6812, 0.25, 0.2682], ["Sb", "2e", 0.718, 0.25, 0.8219]], "relaxed_in": "r²SCAN+rVV10", "starting_structure": "a guess, made by putting other elements into another crystal's structure, and relaxing or resizing it with learned potentials"}, "values": {"host_band_gap_eV": 1.26, "stable_charges": [1, -1], "transition_levels": [{"charges": "+1/-1", "above_valence_band_eV": 0.58, "below_conduction_band_eV": 0.67}]}, "ground_state": {"method": "r²SCAN+rVV10", "program": "our DFT code", "energy_above_hull_meV_per_atom": 0, "magnetic_order": "none"}, "notes_on_the_results": {"notes": ["VASP then ran HSE06 on six of the defect's structures and on the perfect cell, with the atoms held. Those are the states that were stable in r²SCAN or might become so, and the hybrid hasn't tested any other charge. The valence-band top is the perfect cell's highest level, moved by r²SCAN's step from its k-point to the true top, and the gap of 1.3 eV is HSE06's by our DFT code. These values leave out spin–orbit coupling, which narrows the ground state's gap by 0.02 eV.", "As the Fermi level rises through the gap, the defect's charge goes from +1 to −1. (+1/−1) lies 0.58 eV above the valence-band top and 0.67 eV below the conduction-band bottom. It takes more than one electron at once (negative U), and there the charge 0 lies 0.37 eV higher.", "Counting from the valence-band top, the study from r²SCAN+rVV10's energies, in the same gap, has (+1/−1) at 0.52 eV; (−1/−3) at 1.19 eV.", "At a charge of −1, its 4 nearest Sb (at first 2.67 to 2.79 Å away) move by up to 0.2 Å outwards and 0.7 Å inwards, and its 2 nearest Al (at first 3.19 Å away) move about 0.25 Å inwards, and two Sb have formed a bond of 2.96 Å. At a charge of +1, one Sb atom nearby moves 1.8 Å towards the site, and then has 1 Al at 2.74 Å and 2 Sb at 2.84 to 2.92 Å."], "on_the_method": {"known_error": "This sort of defect wasn't checked systematically, but donors' levels deeper than 0.1 eV were 0.3 eV from measured ones on average, and anion vacancies' 0.5 eV."}}, "run_times": {"this_property": ["Our DFT code, r²SCAN single point (16 atoms, 18 k-points): 5 s on 4 vCPUs (AMD EPYC).", "Our DFT code, r²SCAN single point (16 atoms, 72 k-points): 6 s on 16 vCPUs (AMD EPYC).", "Our DFT code, r²SCAN single point with band energies, 2 runs (16 atoms, 18 k-points): 6 s (bands at 27 k-points) and 8 s (bands at 56 k-points) on 16 vCPUs (AMD EPYC).", "Our DFT code, r²SCAN single point with band energies (16 atoms, 36 k-points, bands at 4 k-points): 10 s on 4 vCPUs (AMD EPYC).", "Our DFT code, HSE06 single point with band energies (16 atoms, 24 k-points, bands at 4 k-points): 1.8 min on 32 vCPUs (AMD EPYC).", "Our DFT code, r²SCAN DFPT Γ-point phonons, permittivity and Born charges with their ground state (16 atoms, 36 k-points, further k-points of its own for the field's response): 71 s on 16 vCPUs (AMD EPYC).", "pydefect, finite-size charge corrections, 49 runs: 1 to 3 s each on 4 vCPUs, summing to 96 s.", "Its runs, timed or not, include those on the perfect crystal, and the semilocal search for the defect's structures."]}}